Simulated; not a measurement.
{"formula": "LaY5Al4", "space_group": "P4/mmm", "property": "plasma frequency and Fermi velocity", "method": {"name": "r²SCAN", "program": "The DFT code and BoltzTraP2 26.3.1", "known_error": "In our tests on 28 metals, its plasma frequencies missed the measured ones by 13% in the median and were mostly too high, most of all in the magnets Fe and FeSn, at 1.7 and 2.6 times the measured."}, "notes": ["BoltzTraP2 interpolated the bands from 1410 irreducible k-points. The sums over the Fermi surface are at 300 K, without spin–orbit coupling. The plasma frequency is Drude's, unscreened. All electrons are taken to have one mean free path λ, which isn't calculated. Correlations that make electrons heavier are left out."], "structure": {"cell": {"a": 3.59, "c": 20.114}, "sites": [["La", "1a", 0, 0, 0], ["Y", "1d", 0.5, 0.5, 0.5], ["Y", "2h", 0.5, 0.5, 0.1387], ["Y", "2h", 0.5, 0.5, 0.3199], ["Al", "2g", 0, 0, 0.228], ["Al", "2g", 0, 0, 0.4098]], "relaxed_in": "r²SCAN", "starting_structure": "a calculated one from the Alexandria database"}, "values": {"plasma_frequency_eV": 2.73, "rms_fermi_velocity_1e5_m_per_s": 3.76, "resistivity_times_mean_free_path_1e-16_ohm_m2": 27.0, "lowest_plasma_frequency_eV": 1.97, "highest_plasma_frequency_eV": 3.04, "resistivity_times_mean_free_path_along_best_axis_1e-16_ohm_m2": 22.0, "resistivity_times_mean_free_path_along_worst_axis_1e-16_ohm_m2": 49.2}, "ground_state": {"method": "r²SCAN", "program": "dft", "energy_above_hull_meV_per_atom": 48, "magnetic_order": "none"}, "notes_on_the_results": {"notes": ["The plasma frequency is 3.04 eV in the ab plane and 1.97 along c, with a root mean square of 2.73. On their own k-mesh, these sums have 0.52 states per eV and atom at the Fermi level.", "The resistivity times λ is 22.0 × 10⁻¹⁶ Ω m² in the ab plane and 49.2 along c, with a harmonic mean of 27.0."]}, "run_times": {"this_property": ["r²SCAN single point with band energies (10 atoms, 162 k-points, bands at 45 k-points): 14 s on 4 vCPUs (AMD EPYC).", "r²SCAN single point with band energies, 8 runs (10 atoms, 162 k-points): from 7 s (bands at 100 k-points) to 35 s (bands at 1,410 k-points) on 16 vCPUs (AMD EPYC), summing to 2.4 min.", "BoltzTraP2, band interpolation and Boltzmann transport, 5 runs (10 atoms, 7 bands): from 3 s (45 irreducible k-points) to 20 s (1,410 irreducible k-points) on 4 vCPUs (AMD EPYC), summing to 38 s.", "Together these used 42 vCPU-minutes."]}}